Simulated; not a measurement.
{"formula": "LaNpF6", "space_group": "Imm2", "property": "relaxed structure and formation energy", "method": {"name": "r²SCAN", "program": "dft", "known_error": "On compounds of Pa to Cm in our tests, with or without rVV10, it missed over 50 measured formation enthalpies by 0.07 to 0.08 eV per atom and 147 volumes by 2.2% on average."}, "notes": ["A learned potential took the relaxation's first steps, and DFT finished it. No distortion of lower symmetry was looked for, except any that an order of spins or orbitals brings, so the crystal may be unstable against one.", "The values with spin–orbit coupling rest on a further run, with no atom moved and the spins started along c. All the others leave it out. With Pa to Cm we haven't tested the coupling's effect on the formation energy against measurement, and it can differ much between functionals and between programs.", "The hull is built from a list of measured and predicted phases of these elements, in the same method. Most of those were relaxed by a learned potential and then loosely by DFT, which in a few left the potential's cell as it was.", "In our tests the cohesive energies of Th to Cm missed by up to 1 eV per atom.", "A label such as La1 counts that element's sites, in the structure's order.", "The formation energy is relative to double hcp La, α-Np and F₂ molecules.", "Our list of phases has no other structure of this formula, so none was compared.", "A partly filled 5f shell has several states in r²SCAN, and a calculation can end in one that is up to 0.1 eV per atom above the lowest, with another gap and another ranking of the magnetic orders. An order of the 5f electrons can distort a crystal far more here than it really does: in our tests it strained a cubic one by 3.5%.", "The moments on neptunium are the spins alone, without the orbital moment, which opposes the spin and is usually as large or larger. The real moments on neptunium, and their order, may be quite different, or they may vanish.", "Neptunium has no stable isotope, so this crystal is radioactive.", "With spin–orbit coupling a gap in r²SCAN is usually too narrow, so it needn't be nearer the real one than the gap without.", "r²SCAN can choose the wrong magnetic order, or give one to a crystal that really has none."], "caution": "Some of these results are doubtful; see the notes after them.", "structure": {"cell": {"a": 4.104, "b": 14.636, "c": 7.21}, "sites": [["La", "2a", 0, 0, 0], ["La", "2b", 0, 0.5, 0.002], ["Np", "4d", 0, 0.2457, 0.3424], ["F", "2a", 0, 0, 0.674], ["F", "2b", 0, 0.5, 0.6665], ["F", "4d", 0, 0.0825, 0.3473], ["F", "4d", 0, 0.1653, 0.0327], ["F", "4d", 0, 0.2248, 0.6754], ["F", "4d", 0, 0.3327, 0.971], ["F", "4d", 0, 0.4117, 0.3321]], "relaxed_in": "r²SCAN", "before_relaxation": {"source": "a calculated one, made by putting other elements into a structure from the Materials Project or the Crystallography Open Database and relaxing it with the learned potential PET-OMat", "space_group": "Amm2", "cell": {"a": 7.337, "b": 4.113, "c": 7.379}, "sites": [["La", "2a", 0, 0, 0], ["Np", "2b", 0.5, 0, 0.3619], ["F", "2a", 0, 0, 0.6735], ["F", "2b", 0.5, 0, 0.6886], ["F", "4c", 0.1735, 0, 0.3471], ["F", "4c", 0.3303, 0, 0.0141]]}}, "values": {"formation_energy_eV_per_atom": -4.339, "energy_above_hull_meV_per_atom": 25, "cohesive_energy_eV_per_atom": 6.03, "band_gap_eV": 2.08, "gap_is_direct": true, "least_direct_gap_eV": 2.08, "density_g_per_cm3": 7.51, "volume_Å3_per_atom": 13.54, "magnetic_order": "ferromagnetic", "kind_of_order_is_decided_in_this_method": false, "net_moment_μB_per_formula_unit": 4.0, "formation_energy_with_spin_orbit_eV_per_atom": -4.304, "band_gap_with_spin_orbit_eV": 1.68, "dimensions_of_bonding": 3, "is_polar": true, "nearest_neighbours_Å": {"La–F": 2.35, "Np–F": 2.39}, "neighbours": {"La1": "11 F at 2.35 to 2.78 Å", "La2": "11 F at 2.40 to 2.71 Å", "Np": "11 F at 2.39 to 2.96 Å", "F1 and F2": "3 La at 2.35 to 2.42 Å", "F3 and F7": "1 Np at 2.39 to 2.43 Å and 3 La at 2.63 to 2.78 Å", "F4": "1 La at 2.43 Å and 3 Np (1 at 2.52 and 2 at 2.79 Å)", "F5": "3 Np at 2.42 Å", "F6": "1 La at 2.46 Å and 3 Np (2 at 2.53 and 1 at 2.96 Å)"}, "lowest_mixture_of_other_formulas": [{"formula": "LaF3", "space_group": "P-3c1", "share_of_atoms": 0.5, "formation_energy_eV_per_atom": -4.508, "structure_is_from": "the Materials Project"}, {"formula": "NpF3", "space_group": "P6_3cm", "share_of_atoms": 0.5, "formation_energy_eV_per_atom": -4.219, "structure_is_by_analogy": true}], "energy_above_that_mixture_meV_per_atom": 25}, "notes_on_the_results": {"notes": ["The crystal's relaxation began in space group Amm2 with 8 atoms in the primitive cell, and didn't keep that symmetry.", "Through its 11 F, each La shares faces with 6 La, and edges with 6 Np. Through its 11 F, Np shares faces with 6 Np, and edges with 6 La.", "The magnetic order is undecided, since an order that lay near or below parallel spins in rougher runs has no final run on this structure.", "The band gap is direct, at the zone-boundary point k = (0.5, 0, 0.5). Both edges of the gap belong to the majority spin. The conduction bands are as low at a point near k = (0.49, 0, 0), to within 0.01 eV. r²SCAN puts the filled 5f levels of neptunium too high and the empty ones too low, so the real gap may be much wider than r²SCAN's, as it was by 1.5 to 2 eV in our tests of three dioxides. Here k is in the reciprocal axes of the conventional cell."]}, "run_times": {"relaxation_and_ground_state": ["r²SCAN single point, 12 runs (spin-polarised): from 38 s (8 atoms, 108 k-points, light settings) to 80 s (16 atoms, 72 k-points, light settings) on 4 vCPUs (Intel Xeon), summing to 10 min.", "r²SCAN single point, 6 runs (spin-polarised): from 26 s (32 atoms, 36 k-points, light settings) to 4.0 min (16 atoms, 225 k-points) on 16 vCPUs (Intel Xeon), summing to 11 min.", "r²SCAN relaxation, 2 runs (8 atoms, 108 k-points, spin-polarised): 1.9 min (6 steps) and 3.0 min (8 steps) on 4 vCPUs (Intel Xeon).", "r²SCAN relaxation, 9 runs (spin-polarised): from 28 s (16 atoms, 192 k-points, 2 steps) to 62 min (32 atoms, 24 k-points, 14 steps) on 16 vCPUs, summing to 1.7 h.", "r²SCAN relaxation, with its SCF unconverged (32 atoms, 24 k-points, spin-polarised): 9.9 min on 16 vCPUs (Intel Xeon).", "r²SCAN single point with band energies, 3 runs (16 atoms, spin-polarised): from 47 s (45 k-points, bands at 19 k-points) to 5.3 min (225 k-points, bands at 87 k-points) on 16 vCPUs (Intel Xeon), summing to 11 min.", "r²SCAN+SOC single point with band energies, 2 runs (16 atoms, 45 k-points): 5.0 min (bands at 19 k-points) and 11 min (with a search for the band edges over many further k-points) on 16 vCPUs.", "Together these used 41 vCPU-hours."]}}